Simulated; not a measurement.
{"material": "amorphous Si₇₃Al₁₅Sr₁₂ oxide", "nominal_atomic_percent": {"Al": 5.35, "O": 64.35, "Si": 26.02, "Sr": 4.28}, "how_its_cells_were_made": "The learned potential PET-MAD-S 1.6 cooled 6 melts of about 100 atoms (starting temperature 4100 to 4500 K) at 91 to 98 K/ps, with its pressure corrected to DFT's, to 45% of their starting temperature, and then to 300 K in a few ps. VASP, in r²SCAN+rVV10 without spin, then relaxed each glass's atoms and volume at 0 K. Springs kept the hot anions from pairing. So fast a quench leaves more disorder than a real glass has, and the composition may really crystallise or unmix.", "cell": "Number 5 of 6. One cell's values scatter about the glass's.", "atoms_in_the_cell": {"Al": 4, "O": 63, "Si": 26, "Sr": 5}, "structure": {"method": "A learned potential's quench, last relaxed in r²SCAN+rVV10 by our DFT code.", "cubic_cell_side_angstrom": 11.215, "positions_angstrom": {"Al": [[0.95, 2.31, 0.13], [7.27, 7.64, 10.31], [8.74, 0.26, 4.32], [4.14, 1.62, 7.01]], "O": [[9.11, 4.71, 7.68], [5.19, 0.42, 6.44], [9.87, 10.18, 4.36], [0.01, 5.36, 10.65], [7.66, 2.42, 1.05], [10.77, 10.06, 10.82], [8.5, 3.85, 10.06], [9.45, 5.4, 1.34], [1.82, 9.78, 1.04], [8.44, 8.46, 6.65], [1.94, 4.84, 7.75], [5.27, 4.0, 3.35], [5.9, 9.16, 5.7], [1.19, 7.11, 8.87], [7.13, 11.06, 0.47], [2.01, 1.17, 0.85], [8.76, 0.3, 9.68], [7.6, 11.11, 5.58], [0.59, 1.48, 4.8], [7.86, 0.69, 2.9], [9.25, 1.87, 4.8], [6.94, 4.82, 0.68], [10.72, 6.35, 6.43], [1.98, 3.19, 3.58], [2.81, 2.16, 6.0], [0.03, 1.37, 10.12], [6.11, 7.51, 7.61], [2.05, 3.43, 10.55], [4.93, 2.97, 7.69], [6.08, 2.87, 10.2], [5.43, 11.04, 3.94], [5.05, 6.53, 2.31], [6.61, 4.76, 8.48], [8.87, 5.17, 5.05], [10.87, 3.15, 0.91], [0.59, 7.75, 0.16], [7.6, 5.74, 2.97], [7.63, 7.39, 0.79], [7.66, 9.24, 9.74], [3.57, 10.58, 10.56], [4.07, 10.91, 1.74], [3.71, 6.87, 8.15], [5.93, 0.02, 9.38], [3.08, 5.51, 3.33], [0.81, 5.5, 4.47], [9.15, 7.65, 3.81], [3.46, 0.76, 8.41], [4.34, 9.38, 8.43], [2.54, 6.09, 10.9], [0.85, 5.13, 1.96], [3.87, 4.35, 1.1], [6.9, 6.91, 5.18], [2.01, 7.09, 6.27], [10.72, 9.03, 2.15], [4.26, 4.58, 9.7], [10.79, 3.63, 6.06], [5.47, 7.64, 10.12], [2.88, 0.62, 3.86], [8.28, 6.49, 9.51], [9.6, 0.67, 0.93], [10.6, 1.22, 7.09], [0.35, 8.14, 4.56], [3.59, 9.16, 3.54]], "Si": [[2.21, 6.37, 7.79], [4.34, 10.84, 9.14], [5.43, 3.76, 8.96], [1.65, 4.76, 3.31], [4.47, 5.04, 2.48], [1.05, 6.57, 10.39], [7.3, 3.46, 11.08], [7.3, 10.75, 10.1], [8.19, 6.46, 4.29], [9.9, 4.96, 6.32], [6.97, 8.08, 6.37], [4.89, 7.86, 8.61], [10.32, 8.78, 3.71], [2.82, 11.05, 0.71], [2.13, 1.87, 4.55], [8.15, 5.01, 8.94], [3.94, 10.7, 3.36], [10.13, 0.34, 10.65], [8.05, 0.85, 1.34], [10.86, 4.75, 0.91], [0.67, 6.8, 5.4], [0.32, 9.2, 0.76], [10.58, 2.02, 5.72], [6.03, 10.77, 5.43], [3.17, 4.55, 10.88], [7.91, 5.94, 1.38]], "Sr": [[7.39, 3.24, 3.6], [1.29, 2.65, 8.14], [4.05, 8.15, 1.02], [4.3, 7.28, 4.71], [9.44, 10.35, 7.41]]}}, "density": {"method": "The volume that VASP's r²SCAN+rVV10 gave after the learned potential's quench.", "known_error": "It was 4% from the measured density (root mean square) in 45 oxide glasses and dense films.", "g_per_cm3": 2.69}, "thermal_conductivity": {"method": "Calculated by the harmonic theory of Allen and Feldman, in r²SCAN+rVV10 without spin, by our plane-wave PAW DFT code. That relaxed the cell's atoms again at its volume, to 0.003 eV/Å, and found its force constants by perturbation theory, at 500 eV and Γ. They were interpolated to 4×4×4 wavevectors, with the long-ranged forces of the Born charges. A mode's diffusivity sums its couplings to the others by the heat flux, and we gave that sum's delta function a Gaussian's standard deviation of 1.4 meV, which is four spacings of the lower half of the modes. The modes have Bose–Einstein statistics, and the structure is frozen at every temperature. Anharmonicity, the long free paths of sound waves, any electrons' heat and a film's interfaces are left out.", "known_error": "It usually reads low, and it failed its check on films. For about 55 bulk oxide glasses at room temperature, it gave a median 0.8 of the measured value, and 0.65 to 1.1 for eight in ten. About a quarter of those were measured as diffusivities, which we multiplied by our own heat capacities. For 19 oxide and nitride films the median was 0.8 too, but that range was 0.5 to 1.6, and it predicted the changes between one laboratory's films no better than assuming none. In–Zn and In–Ga–Zn oxides read 0.45 to 0.75, and no oxide of Hf or Zr could be checked. Other temperatures are nearly unchecked, and the cold values can be much lower still, as Si₃N₄'s was at 100 K.", "at_300_k_w_per_m_k": 0.899, "along_x_y_and_z_at_300_k_w_per_m_k": [0.891, 0.916, 0.892], "by_temperature_w_per_m_k": {"100 K": 0.456, "150 K": 0.629, "200 K": 0.749, "250 K": 0.835, "300 K": 0.899, "400 K": 0.987, "500 K": 1.04, "600 K": 1.08}}, "dielectric_response": {"method": "Perturbation theory in r²SCAN+rVV10 by our DFT code, on a shifted 2×2×2 mesh, with the ions' part from the harmonic modes at Γ. One soft mode can dominate that part in a cell.", "known_error": "These weren't themselves checked against measurements. In 356 oxide cells both constants were a median 2% above those of a method in VASP, whose static constant erred by about 25% against measured oxides. That one was 1.6 to 1.8 times too high for five of nine films with much La or Zr, and only 0.4 to 0.6 of the four highest measured constants, those of Nb₂O₅, SrTa₂O₆, LaLuO₃ and a bismuth borate.", "electronic_dielectric_constant": 2.34, "static_dielectric_constant": 5.88, "mean_born_charges_e": {"Al": 2.65, "O": -1.68, "Si": 3.19, "Sr": 2.43}}, "run_times": ["r²SCAN+rVV10 relaxation, perturbation theory with a field and Allen–Feldman sums in our DFT code (98 atoms): 430 s on 16 vCPUs (AMD EPYC)."]}